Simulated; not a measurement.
{"series": "Selective deposition: GeCl₄ [germanium tetrachloride] on each surface", "what_changes": "the surface", "about": "These values are gathered from the members' own records, and the series may have further members that aren't given here. A pair of members is compared in the methods that have both. The methods disagree on it if two put it in opposite orders, each by more than any stated margin, and it's otherwise too close to tell if one is within that margin. Signs are counted likewise. A percentage is null where the mean size is within the margin. Agreement between methods doesn't show that they're right.", "quantities": [{"quantity": "the whole molecule's adsorption energy, in eV", "methods_and_checks": ["Plane-wave PAW DFT on slabs in the DFT code. Learned potentials proposed the structures, r²SCAN+rVV10 converged them, and any other method is a single point on those. Energies have no zero-point terms. The fastest of the searched reactions is taken for each member, by transition-state theory at 250 °C and 10 Pa, so its sort can change along the series. No rate can exceed the gas's collisions with a site. A star marks what is bound to the surface, and an amorphous face is one small patch, whose sites may not be typical. A product can fall back until its by-product leaves, or until a further step uses it up, which is assumed to take a second. An H atom that splits off an arriving molecule on a metal is assumed not to return. This method's transition states missed our check against measurements: r²SCAN+rVV10 put 18 of 19, mostly of small molecules on silicon and metals, lower against the gas than experiments do, and was off by 0.38 eV on average (76% of their mean size, or 3.7 decades in a rate at 250 °C), and rev-vdW-DF2 by 0.30 eV (59%). A second check judged r²SCAN+rVV10's mean errors by pass marks that we fixed beforehand. Its measurements are mostly of small molecules, and its desorptions mostly of weakly bound ones, near 200 K. The 55 free-energy barriers to desorption from metals were 22% off, mostly too high, which passes, but is no better than guessing one value for all (rev-vdW-DF2 was 30% off, mostly too low, and misses). Without Au and Ag r²SCAN+rVV10's error is 32%, which would miss. The 31 on bare oxides and graphite were 18% off, which passes (rev-vdW-DF2 was 29% off, and misses). The 20 prefactors of desorption were 1.5 decades off, mostly too high, which only just passes, but is no better than guessing one value for all. The 16 free-energy barriers to a first reaction on metals were 26% off, mostly too low, which misses (rev-vdW-DF2 was 26% off, mostly too low, and misses). The 14 free-energy barriers to a layer's decomposition on metals were 51% off, mostly too high, which misses, and is no better than guessing one value for all (rev-vdW-DF2 was 50% off, and misses). The worst was four times too high, in a perfect layer that left its fragments no free site, and 3 more layers gave no value. The 10 chances that a precursor reacts at a collision were 4.2 decades off, too high in 8, which misses, and is no better than guessing one value for all (rev-vdW-DF2 was 4.0 decades off, too high in 8, and misses). About half of those references are our estimates from the dose that saturates a face, whereas the calculation is for its best site. The 12 chances that H₂ or CH₄ reacts at a collision with a metal were 1.6 decades off, too high in 12, which passes (rev-vdW-DF2 was 1.0 decades off, too high in 10, and passes). The 43 full layers' densities were 27% off, which misses. On metals the outcome was right for 42 of 43 molecules that react on heating, and 18 of 27 that leave whole, which misses. Another 5 of its slowest cases hadn't ended. No rate was checked for a precursor of Mo, Ru or Hf, on a native oxide, or for any precursor on a layer. These are calculated steps on ideal slabs, and no forecast of whether or where a film grows, even where the methods agree. A rule that we built on such steps called 22 of 50 published cases of selective deposition rightly (44%), where always saying “no selectivity” gets 25."], "members": [{"member": "Ge(100)-(2×1), with one H on each dimer atom", "note": "Our H-terminated Ge(100) is taken to keep all its H, but a dimer's loss of H₂ costs only 1.3 eV on average in r²SCAN+rVV10. So a hot face has some bare dimers, whose reactions are left out, and can outweigh those that are given.", "r²SCAN+rVV10": -0.37, "rev-vdW-DF2": -0.31, "optB88-vdW": -0.46, "HSE06-D3(BJ)": -0.54, "ωB97M-V": -0.48}, {"member": "Si(100)-(2×1), with one Cl on each dimer atom", "r²SCAN+rVV10": -0.3, "rev-vdW-DF2": -0.27, "optB88-vdW": -0.4, "HSE06-D3(BJ)": -0.37, "ωB97M-V": -0.34}, {"member": "Si(100)-(2×1), with one H on each dimer atom", "note": "Our H-terminated Si(100) is taken to keep all its H, but a dimer's loss of H₂ costs only 2.2 eV on average in r²SCAN+rVV10. So a hot face has some bare dimers, whose reactions are left out, and can outweigh those that are given.", "r²SCAN+rVV10": -0.32, "rev-vdW-DF2": -0.32, "optB88-vdW": -0.45, "HSE06-D3(BJ)": -0.49, "ωB97M-V": -0.44}, {"member": "Si(110), with one H on each top Si atom", "r²SCAN+rVV10": -0.31, "rev-vdW-DF2": -0.31, "optB88-vdW": -0.44, "HSE06-D3(BJ)": -0.43, "ωB97M-V": -0.38}, {"member": "Si₀.₅Ge₀.₅(100)-(2×1), with one H on each dimer atom", "note": "Our H-terminated SiGe(100) is taken to keep all its H, but a dimer's loss of H₂ costs only 1.7 eV on average in r²SCAN+rVV10. So a hot face has some bare dimers, whose reactions are left out, and can outweigh those that are given.", "r²SCAN+rVV10": -0.35, "rev-vdW-DF2": -0.32, "optB88-vdW": -0.46, "HSE06-D3(BJ)": -0.52, "ωB97M-V": -0.46}, {"member": "amorphous Al₂O₃ with 7.2 OH per nm²", "note": "One of the face's protons moved to, or well towards, another atom under the bound molecule. The binding includes that, and no barrier to it was searched for.", "rev-vdW-DF2": -0.71, "optB88-vdW": -0.93, "HSE06-D3(BJ)": -1.02, "ωB97M-V": -0.95}, {"member": "amorphous SiO₂ with 4.1 OH per nm²", "r²SCAN+rVV10": -0.61, "rev-vdW-DF2": -0.56, "optB88-vdW": -0.81, "HSE06-D3(BJ)": -0.77, "ωB97M-V": -0.64}, {"member": "amorphous Si₂N₂O with 1.7 NH₂, 3.4 OH and 3.4 NH per nm²", "note": "One of the face's protons moved to, or well towards, another atom under the bound molecule. The binding includes that, and no barrier to it was searched for.", "r²SCAN+rVV10": -0.75, "rev-vdW-DF2": -0.63, "optB88-vdW": -0.81, "HSE06-D3(BJ)": -0.83, "ωB97M-V": -0.68}, {"member": "amorphous Si₃N₄ with 4.3 NH₂ and 4.3 NH per nm²", "note": "One of the face's protons moved to, or well towards, another atom under the bound molecule. The binding includes that, and no barrier to it was searched for.", "r²SCAN+rVV10": -1.12, "rev-vdW-DF2": -1.04, "optB88-vdW": -1.2, "HSE06-D3(BJ)": -1.35, "ωB97M-V": -1.13}, {"member": "bare Ge(100), with buckled dimers (p(2×2))", "note": "Scissions were searched for within a row of dimers. One across the trough between two rows is given only if a pose fell that way, and its top might be lower, as one molecule's was by 0.25 eV.", "r²SCAN+rVV10": -0.47, "rev-vdW-DF2": -0.42, "optB88-vdW": -0.56, "HSE06-D3(BJ)": -0.66}, {"member": "bare Si(100), with buckled dimers (p(2×2))", "note": "The search for poses also met a reacted state (GeCl₄ → GeCl₂* + Cl* + Cl*) at about -4.9 eV in r²SCAN+rVV10, below the bound molecule and every product on the surface that is given. No path to it is given, so the molecule may be held more firmly than these values and rates suggest. Scissions were searched for within a row of dimers. One across the trough between two rows is given only if a pose fell that way, and its top might be lower, as one molecule's was by 0.25 eV.", "r²SCAN+rVV10": -0.45, "rev-vdW-DF2": -0.46, "optB88-vdW": -0.59, "HSE06-D3(BJ)": -0.65}, {"member": "bare Si₀.₅Ge₀.₅(100), with buckled dimers (p(2×2))", "note": "Scissions were searched for within a row of dimers. One across the trough between two rows is given only if a pose fell that way, and its top might be lower, as one molecule's was by 0.25 eV.", "r²SCAN+rVV10": -0.48, "rev-vdW-DF2": -0.45, "optB88-vdW": -0.59, "HSE06-D3(BJ)": -0.68}, {"member": "dried amorphous SiO₂, with strained, exposed Si and 1.4 free OH per nm²", "r²SCAN+rVV10": -0.57, "rev-vdW-DF2": -0.49, "optB88-vdW": -0.74, "HSE06-D3(BJ)": -0.72, "ωB97M-V": -0.63}, {"member": "methylated amorphous SiO₂ (a model of SiOCH), with 2.8 Si–CH₃ and 1.4 OH per nm²", "r²SCAN+rVV10": -0.48, "rev-vdW-DF2": -0.42, "optB88-vdW": -0.63, "HSE06-D3(BJ)": -0.61, "ωB97M-V": -0.52}]}, {"quantity": "the energy of the fastest reaction's top, from the reactants, in eV", "methods_and_checks": ["Plane-wave PAW DFT on slabs in the DFT code. Learned potentials proposed the structures, r²SCAN+rVV10 converged them, and any other method is a single point on those. Energies have no zero-point terms. The fastest of the searched reactions is taken for each member, by transition-state theory at 250 °C and 10 Pa, so its sort can change along the series. No rate can exceed the gas's collisions with a site. A star marks what is bound to the surface, and an amorphous face is one small patch, whose sites may not be typical. A product can fall back until its by-product leaves, or until a further step uses it up, which is assumed to take a second. An H atom that splits off an arriving molecule on a metal is assumed not to return. This method's transition states missed our check against measurements: r²SCAN+rVV10 put 18 of 19, mostly of small molecules on silicon and metals, lower against the gas than experiments do, and was off by 0.38 eV on average (76% of their mean size, or 3.7 decades in a rate at 250 °C), and rev-vdW-DF2 by 0.30 eV (59%). A second check judged r²SCAN+rVV10's mean errors by pass marks that we fixed beforehand. Its measurements are mostly of small molecules, and its desorptions mostly of weakly bound ones, near 200 K. The 55 free-energy barriers to desorption from metals were 22% off, mostly too high, which passes, but is no better than guessing one value for all (rev-vdW-DF2 was 30% off, mostly too low, and misses). Without Au and Ag r²SCAN+rVV10's error is 32%, which would miss. The 31 on bare oxides and graphite were 18% off, which passes (rev-vdW-DF2 was 29% off, and misses). The 20 prefactors of desorption were 1.5 decades off, mostly too high, which only just passes, but is no better than guessing one value for all. The 16 free-energy barriers to a first reaction on metals were 26% off, mostly too low, which misses (rev-vdW-DF2 was 26% off, mostly too low, and misses). The 14 free-energy barriers to a layer's decomposition on metals were 51% off, mostly too high, which misses, and is no better than guessing one value for all (rev-vdW-DF2 was 50% off, and misses). The worst was four times too high, in a perfect layer that left its fragments no free site, and 3 more layers gave no value. The 10 chances that a precursor reacts at a collision were 4.2 decades off, too high in 8, which misses, and is no better than guessing one value for all (rev-vdW-DF2 was 4.0 decades off, too high in 8, and misses). About half of those references are our estimates from the dose that saturates a face, whereas the calculation is for its best site. The 12 chances that H₂ or CH₄ reacts at a collision with a metal were 1.6 decades off, too high in 12, which passes (rev-vdW-DF2 was 1.0 decades off, too high in 10, and passes). The 43 full layers' densities were 27% off, which misses. On metals the outcome was right for 42 of 43 molecules that react on heating, and 18 of 27 that leave whole, which misses. Another 5 of its slowest cases hadn't ended. No rate was checked for a precursor of Mo, Ru or Hf, on a native oxide, or for any precursor on a layer. These are calculated steps on ideal slabs, and no forecast of whether or where a film grows, even where the methods agree. A rule that we built on such steps called 22 of 50 published cases of selective deposition rightly (44%), where always saying “no selectivity” gets 25."], "members": [{"member": "Si(100)-(2×1), with one Cl on each dimer atom", "note": "GeCl₄ → GeCl₃* + Cl*, opening one of the face's Si–Si bonds. A stretch of its way has no located saddle, and a higher one may lie there. One of its bonds parts where no saddle was located, so its saddle is that of another stage.", "r²SCAN+rVV10": 1.89, "rev-vdW-DF2": 1.64, "optB88-vdW": 1.45, "HSE06-D3(BJ)": 1.87}, {"member": "Si(100)-(2×1), with one H on each dimer atom", "note": "Si–H* + GeCl₄ → Si–Cl* + GeHCl₃. Our H-terminated Si(100) is taken to keep all its H, but a dimer's loss of H₂ costs only 2.2 eV on average in r²SCAN+rVV10. So a hot face has some bare dimers, whose reactions are left out, and can outweigh those that are given.", "r²SCAN+rVV10": 1.04, "rev-vdW-DF2": 0.89, "optB88-vdW": 0.77, "HSE06-D3(BJ)": 0.9}, {"member": "Si(110), with one H on each top Si atom", "note": "Si–H* + GeCl₄ → Si–Cl* + GeHCl₃.", "r²SCAN+rVV10": 1.44, "rev-vdW-DF2": 1.3, "optB88-vdW": 1.2, "HSE06-D3(BJ)": 1.32, "ωB97M-V": 1.62}, {"member": "Si₀.₅Ge₀.₅(100)-(2×1), with one H on each dimer atom", "note": "Ge–H* + GeCl₄ → Ge–Cl* + GeHCl₃. Another proposed path, which might be lower, came to nothing in DFT. Our H-terminated SiGe(100) is taken to keep all its H, but a dimer's loss of H₂ costs only 1.7 eV on average in r²SCAN+rVV10. So a hot face has some bare dimers, whose reactions are left out, and can outweigh those that are given.", "r²SCAN+rVV10": 0.82, "rev-vdW-DF2": 0.65, "optB88-vdW": 0.49, "HSE06-D3(BJ)": 0.68}, {"member": "amorphous Al₂O₃ with 7.2 OH per nm²", "note": "O–H* + GeCl₄ → O–GeCl₃* + HCl. In r²SCAN+rVV10 its products lie 0.31 eV above that top, which can matter more to its rate. One of the face's protons moved to, or well towards, another atom under the bound molecule. The binding includes that, and no barrier to it was searched for.", "r²SCAN+rVV10": -0.67, "rev-vdW-DF2": -0.52, "optB88-vdW": -0.71, "HSE06-D3(BJ)": -0.69, "ωB97M-V": -0.62}, {"member": "amorphous SiO₂ with 4.1 OH per nm²", "note": "O–H* + GeCl₄ → O–GeCl₃* + HCl. ", "r²SCAN+rVV10": 0.38, "rev-vdW-DF2": 0.47, "optB88-vdW": 0.35, "HSE06-D3(BJ)": 0.41, "ωB97M-V": 0.5}, {"member": "amorphous Si₂N₂O with 1.7 NH₂, 3.4 OH and 3.4 NH per nm²", "note": "N–H* + GeCl₄ → N–GeCl₃* + HCl. One of the face's protons moved to, or well towards, another atom under the bound molecule. The binding includes that, and no barrier to it was searched for.", "r²SCAN+rVV10": -0.03, "rev-vdW-DF2": 0.06, "optB88-vdW": -0.1, "HSE06-D3(BJ)": -0.12, "ωB97M-V": 0.06}, {"member": "amorphous Si₃N₄ with 4.3 NH₂ and 4.3 NH per nm²", "note": "N–H* + GeCl₄ → N–GeCl₃* + HCl. At its path's end the HCl has given its proton to another atom, so its desorption energy includes its forming again. In r²SCAN+rVV10 its products lie 0.32 eV above that top, which can matter more to its rate. One of the face's protons moved to, or well towards, another atom under the bound molecule. The binding includes that, and no barrier to it was searched for.", "r²SCAN+rVV10": -0.38, "rev-vdW-DF2": -0.3, "optB88-vdW": -0.45, "HSE06-D3(BJ)": -0.55, "ωB97M-V": -0.28}, {"member": "bare Ge(100), with buckled dimers (p(2×2))", "note": "GeCl₄ → GeCl₃* + Cl*. Scissions were searched for within a row of dimers. One across the trough between two rows is given only if a pose fell that way, and its top might be lower, as one molecule's was by 0.25 eV.", "r²SCAN+rVV10": -0.26, "rev-vdW-DF2": -0.22, "optB88-vdW": -0.33, "HSE06-D3(BJ)": -0.4}, {"member": "bare Si(100), with buckled dimers (p(2×2))", "note": "GeCl₄ → GeCl₃* + Cl*. Another proposed path, which might be lower, came to nothing in DFT. The search for poses also met a reacted state (GeCl₄ → GeCl₂* + Cl* + Cl*) at about -4.9 eV in r²SCAN+rVV10, below the bound molecule and every product on the surface that is given. No path to it is given, so the molecule may be held more firmly than these values and rates suggest. Scissions were searched for within a row of dimers. One across the trough between two rows is given only if a pose fell that way, and its top might be lower, as one molecule's was by 0.25 eV.", "r²SCAN+rVV10": -0.36, "rev-vdW-DF2": -0.38, "optB88-vdW": -0.48, "HSE06-D3(BJ)": -0.53}, {"member": "bare Si₀.₅Ge₀.₅(100), with buckled dimers (p(2×2))", "note": "GeCl₄ → GeCl₃* + Cl*. Scissions were searched for within a row of dimers. One across the trough between two rows is given only if a pose fell that way, and its top might be lower, as one molecule's was by 0.25 eV.", "r²SCAN+rVV10": -0.32, "rev-vdW-DF2": -0.27, "optB88-vdW": -0.38, "HSE06-D3(BJ)": -0.45}, {"member": "dried amorphous SiO₂, with strained, exposed Si and 1.4 free OH per nm²", "note": "GeCl₄ → GeCl₃* + Cl*, opening one of the face's Si–O bonds. Another path is quicker, but mostly turns back (GeCl₄ → GeCl₃* + Cl*, opening one of the face's Si–O bonds).", "r²SCAN+rVV10": 0.04, "rev-vdW-DF2": 0.13, "optB88-vdW": -0.02, "HSE06-D3(BJ)": 0.0, "ωB97M-V": 0.08}, {"member": "methylated amorphous SiO₂ (a model of SiOCH), with 2.8 Si–CH₃ and 1.4 OH per nm²", "note": "O–H* + GeCl₄ → O–GeCl₃* + HCl.", "r²SCAN+rVV10": 0.59, "rev-vdW-DF2": 0.63, "optB88-vdW": 0.46, "HSE06-D3(BJ)": 0.54, "ωB97M-V": 0.69}]}, {"quantity": "the fastest reaction's barrier from the bound molecule, in eV"}, {"quantity": "the fastest reaction's effective free-energy barrier G at 250 °C and 10 Pa, in eV, such that its rate for a site is (kT/h) exp(−G/kT)"}]}